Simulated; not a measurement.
{"material": "amorphous Mg₀.₇In₀.₃O₁.₁₅ on Ge", "family": "amorphous insulators on silicon, germanium and other cubic channels", "design": {"channel": "Ge", "host": "Mg", "guest": "In", "share": 0.3, "nitrogen": 0}, "what": "one periodic stack of amorphous Mg₀.₇In₀.₃O₁.₁₅ and Ge(001), with two interfaces", "formula": "In22Mg51Ge88O100", "method": "A stack is periodic, with two abrupt interfaces on Ge(001), and has no native oxide, interlayer, hydrogen or fixed charge. The insulator has just enough extra anions to take the electrons of the faces' cut bonds. The insulator was melted and quenched between the faces by the learned potential PET-MAD, with every mass set to 25 u, under restraints that keep the channel whole, its back bonds free of anions, the anions apart and the film unpolarised. Then r²SCAN relaxed it for up to about eight steps at one k-point, with the channel's inner planes held, and lined up the two sides by the potentials at their atoms. The insulator's edges are medians over 6 cells of the glass alone, which PET-MAD quenched and r²SCAN relaxed. They are from PBE0 with 1/ε∞ of exact exchange, in one snapshot of PET-MAD's zero-point and 300 K vibrations. The channel's edges are HSE06's at r²SCAN's lattice, with the valence edge raised as spin–orbit coupling raises r²SCAN's. The code is our DFT code, but for the channel's lattice and spin–orbit shift and the glass's ε∞, which are VASP's.", "check_against_measurements": {"summary": "This method failed its check, against internal photoemission from one group on 12 channels and photoemission from seven groups on silicon. Between channels, a change in the insulator's conduction edge over the channel's valence edge was 0.68 eV off (root mean square), where 0.5 was allowed and predicting no change gives 0.70. A change of insulator was 0.69 eV off for electrons, against 0.64, and 0.87 for holes, against 0.92. Without silica, both were about twice as far off as predicting no change. Against internal photoemission, the conduction edges of insulators other than silica lay 0.5 eV too low on silicon, on average, and 0.5 eV too high on germanium. Barriers for holes were 0.7 eV too high on average, and Al₂O₃'s and HfO₂'s on silicon 0.9 to 2.3 eV too high. Nine of the alloy channels weren't compared, SiGe among them. The channel's gap, which the barrier for electrons subtracts, is unchecked, as are the density, the permittivity and the bonds.", "properties": {}}, "caveats": ["The potential feels no long-range field, and it sets where the ions near the interface end up, and so the interface's dipole. Melting eight pairs again in r²SCAN moved their mean barriers by up to 0.7 eV, and the standard errors leave that out.", "A stack has a gap if r²SCAN gives it over 0.3 eV at its one k-point. The others are averaged in, and the mean is unsound if they are the majority.", "By our own rule, a cell is partly crystallised if its cations' strongest Bragg peak is over half a perfect crystal's. Glassy ones have 0.15 to 0.4 of it, and some lie between.", "The hybrid's gaps of these glasses can miss those of real films by about 2 eV either way. Silica's is 9.9 eV against a measured 8.9 (Afanas'ev and Stesmans, 2000)."], "this_stack": {"electron_barrier_ev": 0.631, "hole_barrier_ev": 2.798, "r2scan_gap_at_one_k_point_ev": 0.666}, "mean_of_all_stacks": {"electron_barrier_ev": 0.277, "hole_barrier_ev": 3.152, "percent_with_a_gap": 80.0}, "partly_crystallised": false, "strongest_bragg_peak_of_the_cations": 0.175, "mean_atom_of_the_channel_faces": {"bonds_to_insulator_anions": 2.125, "bonds_to_insulator_cations": 0.188, "bonds_along_the_face": 0.0, "share_with_under_four_bonds": 0.0}, "largest_force_left_ev_angstrom": 0.082, "quench_ps": 14.1, "structure_from_learned_potential": {"lattice_angstrom": [[11.361, 0.0, 0.0], [0.0, 11.361, 0.0], [0.0, 0.0, 32.719]], "sites_fractional": [["Ge", 0.0183, 0.0193, 0.4413], ["Ge", 0.2446, 0.2261, 0.4368], ["Ge", 0.0264, 0.5248, 0.431], ["Ge", 0.2561, 0.7223, 0.4402], ["Ge", 0.5363, 0.0144, 0.4485], ["Ge", 0.7527, 0.2206, 0.438], ["Ge", 0.5346, 0.5185, 0.4369], ["Ge", 0.7369, 0.7311, 0.4221], ["Ge", 0.132, 0.3684, 0.3933], ["Ge", 0.3919, 0.1166, 0.3953], ["Ge", 0.1344, 0.873, 0.3988], ["Ge", 0.3859, 0.6186, 0.392], ["Ge", 0.6321, 0.3633, 0.3954], ["Ge", 0.887, 0.12, 0.391], ["Ge", 0.6188, 0.8832, 0.3893], ["Ge", 0.8855, 0.6233, 0.3844], ["Ge", 0.0024, 0.2532, 0.3481], ["Ge", 0.2553, 0.9992, 0.3512], ["Ge", 0.0092, 0.7593, 0.3479], ["Ge", 0.2527, 0.4976, 0.3491], ["Ge", 0.5006, 0.2502, 0.3494], ["Ge", 0.7533, 0.0006, 0.3475], ["Ge", 0.4992, 0.7521, 0.3472], ["Ge", 0.7506, 0.4925, 0.3481], ["Ge", 0.125, 0.125, 0.3038], ["Ge", 0.375, 0.375, 0.3038], ["Ge", 0.125, 0.625, 0.3038], ["Ge", 0.375, 0.875, 0.3038], ["Ge", 0.625, 0.125, 0.3038], ["Ge", 0.875, 0.375, 0.3038], ["Ge", 0.625, 0.625, 0.3038], ["Ge", 0.875, 0.875, 0.3038], ["Ge", 0.0, 0.0, 0.2604], ["Ge", 0.25, 0.25, 0.2604], ["Ge", 0.0, 0.5, 0.2604], ["Ge", 0.25, 0.75, 0.2604], ["Ge", 0.5, 0.0, 0.2604], ["Ge", 0.75, 0.25, 0.2604], ["Ge", 0.5, 0.5, 0.2604], ["Ge", 0.75, 0.75, 0.2604], ["Ge", 0.125, 0.375, 0.217], ["Ge", 0.375, 0.125, 0.217], ["Ge", 0.125, 0.875, 0.217], ["Ge", 0.375, 0.625, 0.217], ["Ge", 0.625, 0.375, 0.217], ["Ge", 0.875, 0.125, 0.217], ["Ge", 0.625, 0.875, 0.217], ["Ge", 0.875, 0.625, 0.217], ["Ge", 0.0, 0.25, 0.1736], ["Ge", 0.25, 0.0, 0.1736], ["Ge", 0.0, 0.75, 0.1736], ["Ge", 0.25, 0.5, 0.1736], ["Ge", 0.5, 0.25, 0.1736], ["Ge", 0.75, 0.0, 0.1736], ["Ge", 0.5, 0.75, 0.1736], ["Ge", 0.75, 0.5, 0.1736], ["Ge", 0.125, 0.125, 0.1302], ["Ge", 0.375, 0.375, 0.1302], ["Ge", 0.125, 0.625, 0.1302], ["Ge", 0.375, 0.875, 0.1302], ["Ge", 0.625, 0.125, 0.1302], ["Ge", 0.875, 0.375, 0.1302], ["Ge", 0.625, 0.625, 0.1302], ["Ge", 0.875, 0.875, 0.1302], ["Ge", 0.0044, 0.9976, 0.0849], ["Ge", 0.2544, 0.2458, 0.0866], ["Ge", 0.9953, 0.5048, 0.0897], ["Ge", 0.2519, 0.7515, 0.0859], ["Ge", 0.4995, 0.001, 0.0878], ["Ge", 0.747, 0.2554, 0.0841], ["Ge", 0.5022, 0.502, 0.085], ["Ge", 0.7538, 0.7493, 0.0846], ["Ge", 0.1239, 0.3829, 0.0504], ["Ge", 0.3595, 0.1003, 0.043], ["Ge", 0.1217, 0.864, 0.0403], ["Ge", 0.3875, 0.6377, 0.0423], ["Ge", 0.6131, 0.3772, 0.0369], ["Ge", 0.8877, 0.1336, 0.0432], ["Ge", 0.6326, 0.8856, 0.0439], ["Ge", 0.8794, 0.6198, 0.0417], ["Ge", 0.9892, 0.2881, 0.0026], ["Ge", 0.2513, 0.9533, 0.9887], ["Ge", 0.028, 0.7095, 0.9961], ["Ge", 0.2442, 0.5122, 0.0093], ["Ge", 0.5029, 0.2093, 0.9994], ["Ge", 0.7434, 0.0304, 0.002], ["Ge", 0.5, 0.7834, 0.9968], ["Ge", 0.7648, 0.4938, 0.9956], ["In", 0.4487, 0.1307, 0.5409], ["Mg", 0.1762, 0.1647, 0.5194], ["O", 0.82, 0.785, 0.4631], ["O", 0.2517, 0.7316, 0.6158], ["Mg", 0.6191, 0.9151, 0.6745], ["O", 0.7532, 0.5643, 0.9483], ["Mg", 0.3454, 0.9496, 0.683], ["O", 0.8743, 0.9239, 0.7104], ["O", 0.4691, 0.883, 0.6479], ["O", 0.4117, 0.2174, 0.6503], ["O", 0.6664, 0.089, 0.6747], ["In", 0.3718, 0.2281, 0.7109], ["Mg", 0.5596, 0.156, 0.6322], ["Mg", 0.4543, 0.1213, 0.893], ["Mg", 0.8799, 0.6591, 0.4972], ["O", 0.9955, 0.4992, 0.8015], ["O", 0.1331, 0.1219, 0.4596], ["O", 0.7843, 0.3829, 0.5565], ["Mg", 0.1284, 0.5992, 0.5194], ["O", 0.0105, 0.999, 0.8833], ["O", 0.6396, 0.0718, 0.7972], ["O", 0.2014, 0.5874, 0.8817], ["O", 0.989, 0.7252, 0.9452], ["O", 0.6403, 0.3609, 0.9044], ["Mg", 0.3148, 0.9562, 0.8361], ["O", 0.3502, 0.9579, 0.5588], ["O", 0.6727, 0.4705, 0.688], ["O", 0.2841, 0.2835, 0.4843], ["Mg", 0.0765, 0.5544, 0.7483], ["O", 0.3477, 0.7951, 0.7117], ["O", 0.4186, 0.0461, 0.485], ["In", 0.8713, 0.3815, 0.7685], ["O", 0.8463, 0.2236, 0.9064], ["Mg", 0.5275, 0.0247, 0.7554], ["O", 0.0721, 0.721, 0.768], ["O", 0.7599, 0.566, 0.8545], ["Mg", 0.7965, 0.2997, 0.6095], ["Mg", 0.8207, 0.5557, 0.6659], ["Mg", 0.7618, 0.8222, 0.742], ["O", 0.7175, 0.5975, 0.6165], ["Mg", 0.7366, 0.0018, 0.5896], ["O", 0.954, 0.1271, 0.6585], ["O", 0.2772, 0.5201, 0.5409], ["Mg", 0.1752, 0.3041, 0.7599], ["Mg", 0.1026, 0.0528, 0.6791], ["O", 0.4664, 0.5608, 0.8914], ["In", 0.7879, 0.3861, 0.8682], ["O", 0.5303, 0.6187, 0.7595], ["O", 0.3154, 0.347, 0.8924], ["Mg", 0.3182, 0.5048, 0.9143], ["O", 0.0123, 0.7215, 0.8602], ["In", 0.8748, 0.5397, 0.5844], ["O", 0.3022, 0.2334, 0.5625], ["O", 0.1316, 0.9314, 0.72], ["O", 0.4234, 0.5673, 0.6526], ["O", 0.773, 0.5407, 0.7708], ["Mg", 0.4083, 0.6803, 0.8506], ["Mg", 0.6669, 0.5932, 0.7269], ["O", 0.9481, 0.5055, 0.4768], ["O", 0.761, 0.99, 0.865], ["In", 0.6344, 0.6371, 0.8998], ["In", 0.9999, 0.13, 0.592], ["Mg", 0.1193, 0.6284, 0.6398], ["Mg", 0.8291, 0.0883, 0.6977], ["O", 0.8987, 0.4072, 0.6405], ["O", 0.7747, 0.286, 0.814], ["O", 0.4443, 0.2045, 0.9493], ["O", 0.0336, 0.3915, 0.7322], ["O", 0.1623, 0.6107, 0.6982], ["Mg", 0.7209, 0.2285, 0.5317], ["In", 0.2622, 0.256, 0.9437], ["O", 0.5819, 0.8934, 0.4803], ["Mg", 0.6737, 0.8934, 0.9187], ["O", 0.5248, 0.9623, 0.8943], ["O", 0.2107, 0.1639, 0.7946], ["Mg", 0.3379, 0.5611, 0.5976], ["O", 0.549, 0.7665, 0.945], ["O", 0.7594, 0.6111, 0.536], ["Mg", 0.2755, 0.1751, 0.6201], ["Mg", 0.4267, 0.8764, 0.5095], ["Mg", 0.0803, 0.1002, 0.831], ["O", 0.6507, 0.6195, 0.4469], ["O", 0.3065, 0.4297, 0.9695], ["O", 0.7764, 0.7663, 0.8993], ["O", 0.8144, 0.2739, 0.4833], ["O", 0.6404, 0.3063, 0.6325], ["Mg", 0.9965, 0.299, 0.9071], ["In", 0.1707, 0.7397, 0.8237], ["O", 0.3032, 0.8074, 0.8701], ["O", 0.2071, 0.0851, 0.9633], ["Mg", 0.4556, 0.7768, 0.7588], ["O", 0.207, 0.4816, 0.6265], ["O", 0.8174, 0.1488, 0.5789], ["Mg", 0.58, 0.2539, 0.8023], ["O", 0.2341, 0.0166, 0.6419], ["O", 0.5387, 0.2428, 0.742], ["O", 0.0251, 0.4949, 0.5538], ["O", 0.4063, 0.9074, 0.9816], ["Mg", 0.8838, 0.6309, 0.8097], ["O", 0.5748, 0.7332, 0.8425], ["O", 0.317, 0.3979, 0.7281], ["O", 0.9309, 0.9921, 0.4851], ["O", 0.7825, 0.8918, 0.5457], ["Mg", 0.1892, 0.7635, 0.7249], ["O", 0.571, 0.0548, 0.5833], ["Mg", 0.4931, 0.3803, 0.8725], ["In", 0.0174, 0.2985, 0.6771], ["In", 0.1523, 0.379, 0.5768], ["Mg", 0.3928, 0.3774, 0.5225], ["Mg", 0.4812, 0.9048, 0.5912], ["In", 0.9708, 0.8938, 0.5416], ["O", 0.6711, 0.0988, 0.4635], ["O", 0.785, 0.9811, 0.9537], ["O", 0.8528, 0.3595, 0.9827], ["O", 0.331, 0.7427, 0.4879], ["O", 0.4681, 0.2208, 0.8461], ["O", 0.1688, 0.1953, 0.7085], ["In", 0.6629, 0.2881, 0.6988], ["Mg", 0.7544, 0.9293, 0.487], ["O", 0.3239, 0.6644, 0.7974], ["O", 0.5349, 0.4325, 0.8151], ["O", 0.6509, 0.1546, 0.9845], ["O", 0.4413, 0.9191, 0.7978], ["Mg", 0.3901, 0.7329, 0.6591], ["O", 0.2427, 0.4057, 0.8064], ["Mg", 0.2847, 0.4957, 0.681], ["O", 0.6013, 0.8752, 0.7327], ["O", 0.0961, 0.261, 0.8616], ["In", 0.11, 0.4502, 0.8499], ["O", 0.497, 0.4972, 0.4896], ["O", 0.1535, 0.6164, 0.9826], ["O", 0.7854, 0.6979, 0.6999], ["Mg", 0.427, 0.6267, 0.524], ["In", 0.997, 0.9018, 0.7652], ["O", 0.0763, 0.2788, 0.9581], ["Mg", 0.9308, 0.3699, 0.5159], ["In", 0.6848, 0.741, 0.5731], ["In", 0.5945, 0.9228, 0.8344], ["O", 0.509, 0.7659, 0.5551], ["O", 0.1649, 0.9258, 0.8065], ["Mg", 0.1613, 0.0054, 0.9108], ["O", 0.9964, 0.9075, 0.6107], ["O", 0.1458, 0.6126, 0.456], ["Mg", 0.8891, 0.6248, 0.9072], ["O", 0.5534, 0.281, 0.5299], ["O", 0.95, 0.6509, 0.6342], ["O", 0.1185, 0.2488, 0.6224], ["Mg", 0.6353, 0.4652, 0.5348], ["O", 0.9527, 0.4588, 0.8915], ["O", 0.2165, 0.8643, 0.9424], ["Mg", 0.2842, 0.2444, 0.8425], ["O", 0.0456, 0.2585, 0.5416], ["O", 0.3764, 0.0531, 0.7278], ["O", 0.0169, 0.7291, 0.5259], ["In", 0.8924, 0.8608, 0.8571], ["O", 0.7191, 0.8637, 0.6261], ["In", 0.2002, 0.9011, 0.594], ["Mg", 0.8661, 0.0591, 0.9078], ["In", 0.881, 0.8142, 0.655], ["Mg", 0.2263, 0.0348, 0.7577], ["Mg", 0.1383, 0.7253, 0.9125], ["Mg", 0.395, 0.8638, 0.9186], ["Mg", 0.7253, 0.2706, 0.9441], ["In", 0.575, 0.4826, 0.6307], ["O", 0.2872, 0.0758, 0.8788], ["Mg", 0.7949, 0.1079, 0.8163], ["O", 0.8463, 0.8037, 0.7953], ["O", 0.4974, 0.5083, 0.5714], ["O", 0.9444, 0.0522, 0.7967], ["O", 0.8304, 0.2531, 0.7216], ["In", 0.3922, 0.493, 0.7793], ["O", 0.1081, 0.0221, 0.5529], ["Mg", 0.6333, 0.5763, 0.8093]]}, "structure_after_r2scan": {"lattice_angstrom": [[11.361, 0.0, 0.0], [0.0, 11.361, 0.0], [0.0, 0.0, 32.719]], "sites_fractional": [["Ge", 0.0085, 0.018, 0.4391], ["Ge", 0.2345, 0.2249, 0.4355], ["Ge", 0.0174, 0.5231, 0.4293], ["Ge", 0.2466, 0.7191, 0.4381], ["Ge", 0.5219, 0.0121, 0.4462], ["Ge", 0.7422, 0.2183, 0.436], ["Ge", 0.527, 0.5186, 0.4349], ["Ge", 0.7307, 0.7299, 0.4201], ["Ge", 0.1252, 0.368, 0.3928], ["Ge", 0.3839, 0.1182, 0.3951], ["Ge", 0.1283, 0.8717, 0.3986], ["Ge", 0.38, 0.6192, 0.3907], ["Ge", 0.6241, 0.3618, 0.3947], ["Ge", 0.8796, 0.1199, 0.3898], ["Ge", 0.6126, 0.8829, 0.3887], ["Ge", 0.8805, 0.6238, 0.3834], ["Ge", 0.9993, 0.251, 0.3471], ["Ge", 0.2517, 0.9976, 0.3506], ["Ge", 0.0071, 0.7573, 0.347], ["Ge", 0.2495, 0.4956, 0.3482], ["Ge", 0.4964, 0.2477, 0.3482], ["Ge", 0.7493, 0.9971, 0.3465], ["Ge", 0.4976, 0.7501, 0.3462], ["Ge", 0.7473, 0.4903, 0.3475], ["Ge", 0.125, 0.125, 0.3038], ["Ge", 0.375, 0.375, 0.3038], ["Ge", 0.125, 0.625, 0.3038], ["Ge", 0.375, 0.875, 0.3038], ["Ge", 0.625, 0.125, 0.3038], ["Ge", 0.875, 0.375, 0.3038], ["Ge", 0.625, 0.625, 0.3038], ["Ge", 0.875, 0.875, 0.3038], ["Ge", 0.0, 0.0, 0.2604], ["Ge", 0.25, 0.25, 0.2604], ["Ge", 0.0, 0.5, 0.2604], ["Ge", 0.25, 0.75, 0.2604], ["Ge", 0.5, 0.0, 0.2604], ["Ge", 0.75, 0.25, 0.2604], ["Ge", 0.5, 0.5, 0.2604], ["Ge", 0.75, 0.75, 0.2604], ["Ge", 0.125, 0.375, 0.217], ["Ge", 0.375, 0.125, 0.217], ["Ge", 0.125, 0.875, 0.217], ["Ge", 0.375, 0.625, 0.217], ["Ge", 0.625, 0.375, 0.217], ["Ge", 0.875, 0.125, 0.217], ["Ge", 0.625, 0.875, 0.217], ["Ge", 0.875, 0.625, 0.217], ["Ge", 0.0, 0.25, 0.1736], ["Ge", 0.25, 0.0, 0.1736], ["Ge", 0.0, 0.75, 0.1736], ["Ge", 0.25, 0.5, 0.1736], ["Ge", 0.5, 0.25, 0.1736], ["Ge", 0.75, 0.0, 0.1736], ["Ge", 0.5, 0.75, 0.1736], ["Ge", 0.75, 0.5, 0.1736], ["Ge", 0.125, 0.125, 0.1302], ["Ge", 0.375, 0.375, 0.1302], ["Ge", 0.125, 0.625, 0.1302], ["Ge", 0.375, 0.875, 0.1302], ["Ge", 0.625, 0.125, 0.1302], ["Ge", 0.875, 0.375, 0.1302], ["Ge", 0.625, 0.625, 0.1302], ["Ge", 0.875, 0.875, 0.1302], ["Ge", 0.9998, 0.0001, 0.0851], ["Ge", 0.2513, 0.2474, 0.0867], ["Ge", 0.9935, 0.5057, 0.0896], ["Ge", 0.2487, 0.753, 0.0862], ["Ge", 0.4967, 0.0024, 0.0876], ["Ge", 0.7436, 0.2569, 0.0839], ["Ge", 0.4996, 0.5036, 0.0854], ["Ge", 0.7517, 0.7511, 0.0849], ["Ge", 0.1187, 0.382, 0.0494], ["Ge", 0.3542, 0.1017, 0.0431], ["Ge", 0.1156, 0.8652, 0.0409], ["Ge", 0.3812, 0.6362, 0.0424], ["Ge", 0.6075, 0.3778, 0.0367], ["Ge", 0.8796, 0.1328, 0.0419], ["Ge", 0.627, 0.8844, 0.0435], ["Ge", 0.8753, 0.6204, 0.0415], ["Ge", 0.9793, 0.2898, 0.002], ["Ge", 0.2423, 0.9595, 0.9909], ["Ge", 0.0229, 0.7109, 0.9959], ["Ge", 0.2364, 0.5143, 0.0086], ["Ge", 0.4928, 0.2119, 0.9993], ["Ge", 0.7316, 0.0309, 0.0013], ["Ge", 0.49, 0.7839, 0.9974], ["Ge", 0.7578, 0.4948, 0.9962], ["In", 0.4291, 0.1291, 0.5393], ["Mg", 0.1579, 0.1606, 0.5178], ["O", 0.8084, 0.7832, 0.4624], ["O", 0.229, 0.7301, 0.6146], ["Mg", 0.5963, 0.9114, 0.6735], ["O", 0.7405, 0.5626, 0.9485], ["Mg", 0.3225, 0.9475, 0.6815], ["O", 0.8535, 0.9226, 0.7098], ["O", 0.4461, 0.8796, 0.6467], ["O", 0.3906, 0.2123, 0.6497], ["O", 0.6439, 0.0848, 0.6736], ["In", 0.3462, 0.2259, 0.7102], ["Mg", 0.5384, 0.1525, 0.6309], ["Mg", 0.4322, 0.1196, 0.8933], ["Mg", 0.865, 0.6553, 0.496], ["O", 0.9702, 0.4965, 0.8], ["O", 0.1226, 0.1204, 0.4573], ["O", 0.7653, 0.3799, 0.5553], ["Mg", 0.1087, 0.5938, 0.5171], ["O", 0.9898, 0.9983, 0.8842], ["O", 0.6163, 0.0689, 0.7963], ["O", 0.1763, 0.5862, 0.8786], ["O", 0.9804, 0.7267, 0.945], ["O", 0.6195, 0.3646, 0.9042], ["Mg", 0.2906, 0.9456, 0.8407], ["O", 0.3319, 0.9553, 0.5575], ["O", 0.6485, 0.4684, 0.6868], ["O", 0.2712, 0.2801, 0.4837], ["Mg", 0.0509, 0.551, 0.7466], ["O", 0.3233, 0.7931, 0.7107], ["O", 0.4038, 0.0437, 0.4834], ["In", 0.8446, 0.3799, 0.767], ["O", 0.8247, 0.2248, 0.9062], ["Mg", 0.5059, 0.0253, 0.7538], ["O", 0.0498, 0.7169, 0.7666], ["O", 0.733, 0.5627, 0.8528], ["Mg", 0.7756, 0.2962, 0.6086], ["Mg", 0.7965, 0.5552, 0.6649], ["Mg", 0.7397, 0.821, 0.7414], ["O", 0.6952, 0.5943, 0.6146], ["Mg", 0.7178, 0.9986, 0.5879], ["O", 0.9344, 0.1273, 0.6589], ["O", 0.2588, 0.5173, 0.5386], ["Mg", 0.149, 0.298, 0.7587], ["Mg", 0.0833, 0.0547, 0.6814], ["O", 0.4453, 0.5601, 0.8902], ["In", 0.7663, 0.3848, 0.8672], ["O", 0.5052, 0.6169, 0.7584], ["O", 0.2919, 0.3465, 0.891], ["Mg", 0.295, 0.5056, 0.9121], ["O", 0.9852, 0.7177, 0.859], ["In", 0.8553, 0.5357, 0.5838], ["O", 0.2825, 0.2296, 0.5618], ["O", 0.1135, 0.9318, 0.722], ["O", 0.4013, 0.5654, 0.6504], ["O", 0.7483, 0.5398, 0.7695], ["Mg", 0.3878, 0.6796, 0.8501], ["Mg", 0.6418, 0.5916, 0.7257], ["O", 0.9415, 0.5038, 0.4758], ["O", 0.7377, 0.9886, 0.8646], ["In", 0.6159, 0.6318, 0.8996], ["In", 0.9803, 0.1226, 0.5917], ["Mg", 0.0961, 0.6255, 0.6377], ["Mg", 0.8065, 0.0878, 0.6969], ["O", 0.8766, 0.4067, 0.639], ["O", 0.7509, 0.2837, 0.8133], ["O", 0.4298, 0.2059, 0.9495], ["O", 0.0063, 0.3897, 0.7304], ["O", 0.1388, 0.6075, 0.6965], ["Mg", 0.703, 0.227, 0.5302], ["In", 0.2481, 0.2594, 0.9444], ["O", 0.5671, 0.8918, 0.4786], ["Mg", 0.6529, 0.8906, 0.9179], ["O", 0.4998, 0.9589, 0.8934], ["O", 0.1889, 0.1562, 0.7927], ["Mg", 0.316, 0.5597, 0.5955], ["O", 0.5314, 0.7625, 0.9449], ["O", 0.7441, 0.6088, 0.5347], ["Mg", 0.2533, 0.1727, 0.6196], ["Mg", 0.4121, 0.8751, 0.5082], ["Mg", 0.0597, 0.0951, 0.8312], ["O", 0.6468, 0.6151, 0.4443], ["O", 0.2938, 0.4325, 0.9678], ["O", 0.7564, 0.7628, 0.8987], ["O", 0.7967, 0.2745, 0.4819], ["O", 0.6187, 0.3033, 0.6312], ["Mg", 0.9759, 0.2988, 0.9063], ["In", 0.1448, 0.7286, 0.8236], ["O", 0.2803, 0.7987, 0.8736], ["O", 0.1933, 0.0904, 0.9652], ["Mg", 0.4308, 0.7753, 0.7583], ["O", 0.1857, 0.4789, 0.6245], ["O", 0.7988, 0.1459, 0.5777], ["Mg", 0.5565, 0.2521, 0.8016], ["O", 0.2083, 0.0141, 0.6413], ["O", 0.5135, 0.2381, 0.7413], ["O", 0.0062, 0.4922, 0.5531], ["O", 0.3951, 0.906, 0.9822], ["Mg", 0.8587, 0.6281, 0.8103], ["O", 0.552, 0.7347, 0.8407], ["O", 0.2974, 0.3983, 0.7266], ["O", 0.9187, 0.9905, 0.4822], ["O", 0.7645, 0.8903, 0.5435], ["Mg", 0.1648, 0.76, 0.7236], ["O", 0.5516, 0.0522, 0.5818], ["Mg", 0.4713, 0.3788, 0.8721], ["In", 0.9996, 0.3008, 0.6743], ["In", 0.1343, 0.3742, 0.5745], ["Mg", 0.3783, 0.3768, 0.5212], ["Mg", 0.4627, 0.9016, 0.5901], ["In", 0.9522, 0.8916, 0.5389], ["O", 0.6589, 0.096, 0.4598], ["O", 0.7661, 0.9783, 0.9526], ["O", 0.8437, 0.3603, 0.9822], ["O", 0.3187, 0.7413, 0.4858], ["O", 0.4467, 0.2182, 0.8461], ["O", 0.1492, 0.2047, 0.7047], ["In", 0.6363, 0.2855, 0.6978], ["Mg", 0.7393, 0.9279, 0.4846], ["O", 0.3012, 0.6632, 0.7971], ["O", 0.5095, 0.43, 0.8141], ["O", 0.6382, 0.1539, 0.9835], ["O", 0.4084, 0.9218, 0.7972], ["Mg", 0.3663, 0.7302, 0.658], ["O", 0.2178, 0.4012, 0.8043], ["Mg", 0.2626, 0.4929, 0.6792], ["O", 0.5777, 0.8735, 0.7323], ["O", 0.0716, 0.2579, 0.8596], ["In", 0.0858, 0.4456, 0.8479], ["O", 0.4858, 0.4978, 0.4874], ["O", 0.149, 0.6203, 0.9814], ["O", 0.7596, 0.6982, 0.6983], ["Mg", 0.4106, 0.6245, 0.522], ["In", 0.976, 0.8991, 0.7655], ["O", 0.0615, 0.2819, 0.9562], ["Mg", 0.9137, 0.3673, 0.5147], ["In", 0.6673, 0.7387, 0.5711], ["In", 0.5683, 0.9223, 0.8332], ["O", 0.4914, 0.7637, 0.5534], ["O", 0.1423, 0.9162, 0.8091], ["Mg", 0.1387, 0.0108, 0.9138], ["O", 0.9689, 0.9097, 0.6083], ["O", 0.1366, 0.6102, 0.4538], ["Mg", 0.8758, 0.6271, 0.9081], ["O", 0.5354, 0.2787, 0.5282], ["O", 0.9268, 0.6512, 0.633], ["O", 0.0966, 0.2464, 0.6199], ["Mg", 0.6181, 0.4631, 0.5334], ["O", 0.9314, 0.4584, 0.8897], ["O", 0.2028, 0.8715, 0.9443], ["Mg", 0.2612, 0.24, 0.8416], ["O", 0.0273, 0.2546, 0.5393], ["O", 0.3553, 0.05, 0.7258], ["O", 0.0022, 0.7269, 0.5244], ["In", 0.8703, 0.8604, 0.8566], ["O", 0.6962, 0.8612, 0.6244], ["In", 0.181, 0.8996, 0.5924], ["Mg", 0.8434, 0.0599, 0.9071], ["In", 0.8582, 0.8146, 0.6537], ["Mg", 0.2234, 0.0133, 0.7628], ["Mg", 0.1293, 0.7311, 0.9119], ["Mg", 0.3772, 0.859, 0.9209], ["Mg", 0.7071, 0.2771, 0.9446], ["In", 0.5534, 0.4798, 0.629], ["O", 0.2625, 0.0757, 0.8791], ["Mg", 0.7713, 0.106, 0.8158], ["O", 0.8251, 0.8019, 0.7945], ["O", 0.477, 0.505, 0.5692], ["O", 0.9218, 0.0474, 0.7976], ["O", 0.8006, 0.2494, 0.7222], ["In", 0.3674, 0.4912, 0.7784], ["O", 0.0897, 0.0181, 0.5511], ["Mg", 0.6084, 0.5739, 0.8081]]}, "definitions": "The barrier for holes is the channel's valence edge less the insulator's, and that for electrons is the insulator's conduction edge less the channel's. By our own rule, the glass's valence edge passes over one filled level for every 20 anions, which in oxides usually puts it 0.2 to 0.7 eV under the highest, and with nitrogen can put it further. Its conduction edge passes over up to as many empty levels that are spread over fewer than ten atoms.", "run_times": ["r²SCAN and HSE06 on the channel's crystal in our DFT code (8 atoms): 44 s on 16 vCPUs (Intel Xeon).", "melt, quench and vibrations of the glass with PET-MAD, 6 runs (129 atoms): 2,327 to 3,607 s each on 4 vCPUs (AMD EPYC).", "r²SCAN relaxation of the glass in our DFT code, 6 runs (129 atoms): 152 to 751 s each on 16 vCPUs (Intel Xeon).", "levels of the glass in our DFT code, once with HSE06 and twice with dielectric-dependent PBE0, 6 runs (129 atoms): 602 to 876 s each on 16 vCPUs (Intel Xeon).", "melt and quench of the insulator on the channel with PET-MAD, 10 runs (261 atoms): 727 to 1,383 s each on 16 vCPUs (AMD EPYC, Intel Xeon).", "r²SCAN relaxation of the stack in our DFT code, 10 runs (261 atoms): 333 to 827 s each on 16 vCPUs (Intel Xeon)."]}